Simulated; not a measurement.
{"formula": "Li2S", "space_group": "Fm-3m", "property": "effective masses", "method": {"name": "r²SCAN without spin–orbit coupling or phonons, as the bare bands' conductivity masses, averaged over each edge's carriers at 300 K", "program": "The DFT code and BoltzTraP2 26.3.1", "known_error": "In our tests against HSE06 with spin–orbit coupling, r²SCAN's mean masses were 8% off for the electrons of 12 semiconductors and 13% off for the holes of nine, which were mostly too light."}, "notes": ["The distance to the next band is the least at one k-point, among the states within 0.1 eV of the edge.", "Spin–orbit coupling splits a degenerate valence top, and in our tests on nine cubic crystals made the holes' density-of-states mass 1.8 times lighter.", "The remaining notes are on the crystal's structure and ground state.", "The gap in r²SCAN is typically 20 to 30% too narrow, by our tests."], "values": {"electron_mass_mₑ": 0.4, "electron_density_of_states_mass_mₑ": 0.86, "effective_density_of_conduction_states_at_300_K_per_cm3": 2e+19, "conduction_bottom_at": "X", "distance_to_the_next_conduction_band_eV": 3.72, "hole_mass_mₑ": 1.2, "hole_density_of_states_mass_mₑ": 3.8, "effective_density_of_valence_states_at_300_K_per_cm3": 1.9e+20, "valence_top_at": "Γ", "distance_to_the_next_valence_band_eV": 0.0}, "structure": {"cell": {"a": 5.69}, "sites": [["Li", "8c", 0.25, 0.25, 0.25], ["S", "4a", 0, 0, 0]], "relaxed_in": "r²SCAN", "starting_structure": "a measured one from the Crystallography Open Database"}, "ground_state": {"method": "r²SCAN", "program": "dft", "energy_above_hull_meV_per_atom": 0, "magnetic_order": "none"}, "notes_on_the_results": {"notes": ["Three bands meet at the valence top."]}, "run_times": {"this_property": ["r²SCAN single point with band energies, 6 runs (3 atoms, 6×6×6 k-mesh): from 4 s (bands at 47 k-points) to 5 s (bands at 320 k-points) on 4 vCPUs, summing to 28 s.", "BoltzTraP2, band interpolation and Boltzmann transport (3 atoms, 4 bands, 453 irreducible k-points): 39 s on 4 vCPUs (AMD EPYC).", "Together these used 4.5 vCPU-minutes."]}}